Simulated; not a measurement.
{"formula": "Ba4Ga2O", "space_group": "P2_1/m", "property": "magnetic moments under pressure", "method": {"name": "r²SCAN+rVV10, from cells of slightly less and more volume with the shape and atoms relaxed, at 0 K", "program": "dft", "known_error": "In our tests of r²SCAN on three strongly magnetic metals, the net moment's fall with pressure was within 12% of the measured one in two of them, but three times too small in YFe₂, and in 29 crystals whose d ln m/d ln V was 1 or more, another meta-GGA found no magnetic order in half, and typically differed by a factor of two in the rest."}, "notes": ["The remaining notes are on the crystal's structure and ground state.", "r²SCAN+rVV10 can give a metal moments that are too large, or that the real one lacks, and can choose the wrong order."], "caution": "Some of these results are doubtful; see the notes after them.", "values": {"log_moment_slope_with_log_volume": 0.71, "hydrostatic_bulk_modulus_GPa": 17.8}, "structure": {"cell": {"a": 8.016, "b": 7.36, "c": 8.819, "beta": 104.75}, "sites": [["Ba", "2e", 0.0601, 0.25, 0.3709], ["Ba", "2e", 0.5948, 0.25, 0.4483], ["Ba", "4f", 0.2793, 0.5058, 0.0708], ["Ga", "2e", 0.025, 0.25, 0.7634], ["Ga", "2e", 0.3314, 0.25, 0.739], ["O", "2e", 0.3132, 0.25, 0.2617]], "relaxed_in": "r²SCAN+rVV10", "starting_structure": "a calculated one from the Alexandria database"}, "ground_state": {"method": "r²SCAN+rVV10", "program": "dft", "energy_above_hull_meV_per_atom": 84, "magnetic_order": "ferromagnetic", "kind_of_order_is_decided_in_this_method": false}, "notes_on_the_results": {"notes": ["With 2% less and more volume (steps of 0.02 in ln V), and the shape and atoms relaxed, in the same magnetic order, the pressure changes by +0.37 and −0.34 GPa, which is a bulk modulus of 17.8 GPa. Each 1% of volume changes a by 0.29%, b by 0.47% and c by 0.24%, and the angles too.", "The integral of the spin density's size, which is 0.16 μB per atom, changes by −1.47% when squeezed and by +1.38% when stretched, so d ln m/d ln V is 0.71. The net moment changes by −0.040 and +0.022 μB per formula unit.", "In this method a strain lowers the structure's energy, so it is mechanically unstable, and these results are for it with its symmetry kept.", "The remaining notes are on the crystal's structure and ground state.", "The magnetic order is undecided, since a rougher run with opposed spins, which are slight within the atomic spheres, ended near or below parallel spins and wasn't followed up."]}, "run_times": {"this_property": ["r²SCAN+rVV10 relaxation in a fixed cell, 9 runs (14 atoms, 180 k-points, spin-polarised): from 2.0 min (3 steps) to 3.6 min (5 steps) on 16 vCPUs (AMD EPYC), summing to 24 min."]}}